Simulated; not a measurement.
{"formula": "NH4Ga(NH3)F4", "space_group": "C2/m", "property": "effective masses", "method": {"name": "r²SCAN+rVV10 without spin–orbit coupling or phonons, as the bare bands' conductivity masses, averaged over each edge's carriers at 300 K", "program": "The DFT code and BoltzTraP2 26.3.1", "known_error": "We have no test on bands as narrow as its holes', whose masses depend strongly on the functional, and whose real carriers often hop as small polarons, while in our tests the electrons' masses of 12 semiconductors were 8% off HSE06's."}, "notes": ["A carrier's mass is the harmonic mean over directions.", "The distance to the next band is the least at one k-point, among the states within 0.1 eV of the edge.", "Values are capped at 50 mₑ. A heavier mass is only rough, and the interpolation's noise can make it far too light.", "Coordinates of k are in the reciprocal axes of the conventional cell.", "The remaining notes are on the crystal's structure and ground state.", "The gap in r²SCAN+rVV10 is typically 20 to 30% too narrow, by our tests."], "structure": {"cell": {"a": 10.139, "b": 6.488, "c": 7.386, "beta": 115.85}, "sites": [["Ga", "2a", 0, 0, 0], ["Ga", "2c", 0, 0, 0.5], ["N", "4i", 0.2115, 0, 0.0472], ["N", "4i", 0.376, 0, 0.6507], ["H", "4i", 0.2214, 0, 0.916], ["H", "4i", 0.4045, 0, 0.5351], ["H", "4i", 0.4636, 0, 0.7898], ["H", "8j", 0.1868, 0.3731, 0.3589], ["H", "8j", 0.2353, 0.3741, 0.8701], ["F", "4g", 0, 0.2862, 0], ["F", "4i", 0.0777, 0, 0.3018], ["F", "8j", 0.1355, 0.2061, 0.6455]], "relaxed_in": "r²SCAN+rVV10", "starting_structure": "a calculated one from the Materials Project"}, "values": {"electron_mass_mₑ": 0.51, "electron_masses_by_direction_mₑ": {"at 12° from the normal to the bc plane": 0.49, "across that direction": 0.53}, "electron_density_of_states_mass_mₑ": 0.51, "effective_density_of_conduction_states_at_300_K_per_cm3": 9.1e+18, "conduction_bottom_at": "Γ", "distance_to_the_next_conduction_band_eV": 2.75, "hole_mass_mₑ": 4.0, "hole_masses_by_direction_mₑ": {"along b": 1.6, "at 2° from a": 7.9, "at 2° from the normal to the ab plane": "over 50"}, "hole_density_of_states_mass_mₑ": 10, "effective_density_of_valence_states_at_300_K_per_cm3": 8.5e+20, "valence_top_at": "zone-boundary point k = (0.5, 0.5, 0)", "distance_to_the_next_valence_band_eV": 0.19}, "ground_state": {"method": "r²SCAN+rVV10", "program": "dft", "energy_above_hull_meV_per_atom": 4, "magnetic_order": "none"}, "notes_on_the_results": {"notes": ["Holes, whose edge lies at the zone-boundary point k = (0.5, 0.5, 0): 1.61 mₑ along b, 7.89 at 2° from a and 170 at 2° from the normal to the ab plane, with a harmonic mean of 3.99. Their density-of-states mass, with all bands and valleys, is 10.5 mₑ. At the edge's own wavevector, the next band lies 0.41 eV lower. Among the states within 0.1 eV of the edge, that vertical distance falls to about 0.19 eV."]}, "run_times": {"this_property": ["r²SCAN+rVV10 single point with band energies, 5 runs (28 atoms, 45 k-points): from 8 s (bands at 72 k-points) to 20 s (bands at 320 k-points) on 16 vCPUs (AMD EPYC), summing to 74 s.", "BoltzTraP2, band interpolation and Boltzmann transport (28 atoms, 3 bands, 584 irreducible k-points): 6 s on 4 vCPUs (AMD EPYC).", "Together these used 20 vCPU-minutes."]}}